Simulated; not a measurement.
{"formula": "FrAgMgS2", "space_group": "Cmme", "property": "refractive index and optical absorption", "method": {"name": "r²SCAN+rVV10 by independent particles, moved to HSE06's gap, without excitons, local fields, phonons or spin–orbit coupling", "program": "dft", "known_error": "In our tests on 54 crystals with direct gaps over 1.2 eV, it missed the refractive index measured below the gap by 3% on average, while Abbe numbers were about a quarter too high, and absorption near the edge was often only half the measured."}, "notes": ["The onsets share the error of HSE06's gap. In our tests on 80 compounds of Cu or Ag, HSE06 missed the measured gap by 0.35 eV on average, and was usually too narrow.", "Coordinates of k are in the reciprocal axes of the conventional cell.", "The remaining notes are on the crystal's structure and ground state.", "Nearly all the compounds of Fr from which the hull is built are copies of like elements' compounds, so a missing competing phase is likelier than usual.", "r²SCAN+rVV10 puts Cu's and Ag's filled d levels too high, so such a compound's gap is typically 0.6 to 1.1 eV too narrow, and can close."], "values": {"refractive_index_at_long_wavelengths": 2.12, "electronic_permittivity": 4.49, "refractive_index_at_589_nm": 2.21, "refractive_index_at_589_nm_by_polarisation": {"along a": 2.22, "along b": 2.17, "along c": 2.24}, "birefringence_at_long_wavelengths": 0.06, "birefringence_at_589_nm": 0.071, "abbe_number": 17, "onset_of_direct_absorption_at_1_per_μm_eV": 3.4, "onset_above_band_gap_eV": 0.15, "onset_of_direct_absorption_at_10_per_μm_eV": 4.2, "direct_absorption_at_589_nm_per_μm": 0, "efficiency_of_an_ideal_solar_cell_0.5_μm_thick_by_direct_absorption_percent": 1.8}, "structure": {"cell": {"a": 6.197, "b": 14.22, "c": 6.232}, "sites": [["Fr", "4g", 0, 0.25, 0.2273], ["Ag", "4c", 0, 0, 0], ["Mg", "4b", 0.25, 0, 0.5], ["S", "8m", 0, 0.1023, 0.6997]], "relaxed_in": "r²SCAN+rVV10", "starting_structure": "a guess, made by putting other elements into another crystal's structure, with its cell estimated from like compounds, by learned potentials and a fit to DFT's volumes"}, "ground_state": {"method": "r²SCAN+rVV10", "program": "dft", "energy_above_hull_meV_per_atom": 0, "magnetic_order": "none"}, "notes_on_the_results": {"notes": ["Every transition is moved up by 0.54 eV, which makes the least direct gap 3.25 eV, as in HSE06. That is also its band gap.", "The transition across r²SCAN+rVV10's least direct gap, at the zone-boundary point k = (0, 1, 0), is allowed: its Kane energy 2|p|²/m is 1.05 eV, as a mean over polarisations (0.00 along a, 0.00 along b and 3.1 along c).", "Some polarisation reaches 1 per μm at 3.28 eV, and at 3.67 eV all of them do, a spread of 0.39 eV. By axis, it is first reached at 3.67 eV along a, 3.57 eV along b and 3.28 eV along c.", "Up to 10 eV, the mean ε₂, smoothed by 0.1 eV, has peaks of 7.3 at 6.1 eV and 4.8 at 7.9 eV."]}, "run_times": {"this_property": ["HSE06 single point with band energies (10 atoms, 36 k-points, bands at 1 k-point): 20 s on 16 vCPUs (Intel Xeon).", "r²SCAN+rVV10 single point with independent-particle optics, 2 runs (10 atoms, 72 k-points): 46 s (1 k-point for the optics, 22 empty bands) and 6.0 min (50 empty bands, k·p interpolation between the k-points) on 4 vCPUs (Intel Xeon).", "Together these used 32 vCPU-minutes."]}}